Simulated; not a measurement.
{"material": "P-6m2 MoC(10-10) on Pm-3m NbO(110)", "family": "joints between two conductors", "design": {"substrate": "NbO", "film": "MoC", "fit": 1}, "method": "One abrupt interface between two stoichiometric slabs in vacuum, at 0 K, with the film strained to the substrate. Indices are on the axes of each space group's standard setting. Each crystal was relaxed beforehand in r²SCAN+rVV10 in VASP. The learned potential PET-MAD ranked its faces and endings, and with D3 chose the arrangement, and but for magnetic metals and some other magnets set the film's thinning and inner displacements and each slab's far face, which DFT holds as they are. r²SCAN+rVV10 in our DFT code (PAW, 480 eV, dipole correction) relaxed up to 6 Å on each side of the interface, and the same atoms of each slab alone, for up to three pairs of endings. The values are those of the pair with the highest work of separation less the cost of its two cuts, which is the potential's less what the bare slabs gain in DFT.", "check_against_measurements": {"summary": "The works were compared with published values for 30 pairs. The 6 pairs of solid elements, whose values rest on estimated surface energies, were 0.27 J/m² off (root mean square), but the 24 of a metal on a carbide, nitride or boride, mostly measured as liquid drops and then raised by 28% (the median by which the solid metals' calculated surface energies exceed their liquids' measured surface tensions), were 1.3 J/m² too high on average, and their differences hardly beat predicting none (1.15 against 1.26 J/m²). The work functions of 41 faces, nearly all of elements, were 0.31 eV off, and 0.11 eV too low on average. Works between other compounds, and the distance, are unchecked. About a fifth of the library was added after this comparison: most of its magnets, ordered alloys and semimetals, every crystal of over 24 atoms, and those with Pr, Nd or a noble gas.", "properties": {"work of separation": {"bar": "missed, with an error in a change of 1.18 J/m², against a bar of 0.45 and 1.44 for predicting no change", "least_change_taken_as_resolved": "1.45 J/m²"}, "contact potential": {"bar": "missed, with an error in a change of 0.41 eV, against a bar of 0.30 and 0.82 for predicting no change", "least_change_taken_as_resolved": "0.45 eV"}}}, "warnings": ["Nothing tests how far the two crystals would react in time, or whether this interface could be grown. Other faces, endings or oxygen contents can give very different values."], "substrate": {"formula": "NbO", "space_group": "Pm-3m", "lattice_lengths_A": [4.208, 4.208, 4.208], "face": "(110)", "cells_in_the_ending": 1, "outer_planes_before_relaxing": "NbO, NbO at 1.5 Å, Nb₂O₂ at 3.0 Å (the cut goes through a plane of Nb₂O₂, and leaves it partly filled, with NbO)", "on_the_relaxed_bare_face": "each element's outermost atom lies at a depth of 0.0 Å for O and 0.4 Å for Nb", "bare_work_function_eV": 2.57}, "film": {"formula": "MoC", "space_group": "P-6m2", "lattice_lengths_A": [2.909, 2.909, 2.82], "face": "(10-10)", "cells_in_the_ending": 1, "outer_planes_before_relaxing": "C, Mo at 0.8 Å, C at 2.5 Å", "on_the_relaxed_bare_face": "each element's outermost atom lies at a depth of 0.0 Å for C and 0.6 Å for Mo", "note": "The lattice lengths are the unstrained crystal's, and the bare levels the strained film's.", "bare_work_function_eV": 5.36}, "fit": "6 cells of MoC(10-10) on 2 of NbO(110), with [1-210] along [1-10], in 50.1 Å² and 108 atoms; the film is strained by +2.3% and −0.5% in the plane and −0.5% along its normal", "values": {"work_of_separation_J_per_m2": 2.38, "shortest_distance_across_A": 2.12, "contact_potential_eV": 2.79}, "standard_errors": {}, "definitions": {"work_of_separation_J_per_m2": "The energy to part the interface into two relaxed slabs, with the film still strained.", "shortest_distance_across_A": "The shortest distance between an atom of the substrate and one of the film.", "contact_potential_eV": "The film's work function less the substrate's, on the bare faces that join."}, "search": ["the learned potential PET-MAD, with D3's dispersion, relaxed 32 placings, and has a work of separation of 2.31 J/m² for this one", "NbO ends, before relaxing and in one cell of its face, in NbO, NbO at 1.5 Å, Nb₂O₂ at 3.0 Å (the cut goes through a plane of Nb₂O₂, and leaves it partly filled, with NbO)", "MoC ends, before relaxing and in one cell of its face, in C, Mo at 0.8 Å, C at 2.5 Å"], "other_endings": [], "bonding": "shortest distance across 2.12 Å (C–Nb, the film's atom first); contacts within 1.17 times their covalent radii and 0.7 Å of both atoms' shortest: C–Nb 8.0 per nm² at 2.12–2.30 Å, Mo–Nb 4.0 per nm² at 2.67–2.68 Å", "structure": {"cell_A": [[0.0, 5.952, 0.0], [-8.417, 0.0, 0.0], [0.0, 0.0, 38.4]], "symbols": "Nb O Nb O Nb Nb O O Nb O Nb Nb O O Nb O Nb Nb O O Nb O Nb O Nb O Nb O Nb Nb O O Nb O Nb Nb O O Nb O Nb Nb O O Nb O Nb O Mo C Mo C Mo C Mo C Mo C Mo C Mo C Mo C Mo C Mo C Mo C Mo C Mo C Mo C Mo C Mo C Mo C Mo C Mo C Mo C Mo C Mo C Mo C Mo C Mo C Mo C Mo C Mo C Mo C Mo C", "substrate_atoms": 48, "positions_from_the_learned_potential_A": [[-2.11, 1.37, 7.39], [-4.22, 1.12, 6.96], [-4.21, 0.1, 8.71], [-2.12, 2.93, 8.55], [-2.11, 4.39, 9.99], [-2.11, 1.42, 10.03], [-4.21, 1.4, 10.21], [-4.22, 4.31, 9.86], [-4.2, 3.01, 11.56], [-2.11, 5.91, 11.54], [-2.1, 1.49, 13.04], [-2.1, 4.46, 13.04], [-4.21, 4.46, 13.04], [-4.21, 1.49, 13.04], [-4.1, 0.02, 14.51], [-2.09, 2.97, 14.5], [-2.09, 4.51, 15.96], [-2.1, 1.41, 15.99], [-4.21, 1.44, 16.02], [-4.22, 4.42, 15.89], [-4.28, 3.08, 17.37], [-2.18, 0.01, 17.41], [-2.04, 4.8, 19.15], [-4.17, 4.38, 18.7], [-6.32, 1.37, 7.39], [-0.01, 1.12, 6.96], [-0.0, 0.1, 8.71], [-6.32, 2.93, 8.55], [-6.32, 4.39, 9.99], [-6.32, 1.42, 10.03], [-0.0, 1.4, 10.21], [-0.01, 4.31, 9.86], [-8.41, 3.01, 11.56], [-6.32, 5.91, 11.54], [-6.31, 1.49, 13.04], [-6.31, 4.46, 13.04], [0.0, 4.46, 13.04], [0.0, 1.49, 13.04], [-0.07, 0.03, 14.54], [-6.34, 2.97, 14.5], [-6.33, 4.38, 16.08], [-6.32, 1.5, 16.07], [-0.01, 1.45, 16.13], [-0.02, 4.39, 15.94], [-8.2, 3.08, 17.57], [-6.24, 0.01, 17.4], [-6.49, 4.79, 19.1], [-0.06, 4.74, 18.6], [-5.71, 1.65, 31.44], [-7.11, 0.16, 30.76], [-5.71, 0.17, 29.03], [-7.11, 4.63, 28.2], [-5.71, 1.65, 26.53], [-7.11, 0.17, 25.7], [-5.72, 0.17, 24.04], [-7.13, 4.62, 23.23], [-5.69, 4.62, 21.65], [-7.11, 0.12, 20.68], [-5.71, 4.63, 31.44], [-7.11, 3.14, 30.76], [-5.71, 3.14, 29.03], [-7.11, 1.65, 28.2], [-5.71, 4.63, 26.53], [-7.11, 3.14, 25.7], [-5.71, 3.13, 24.05], [-7.13, 1.66, 23.13], [-5.7, 1.63, 21.49], [-7.08, 3.18, 20.57], [-0.1, 1.65, 31.44], [-1.5, 0.16, 30.76], [-0.09, 0.17, 29.03], [-1.5, 4.63, 28.2], [-0.09, 1.65, 26.53], [-1.5, 0.17, 25.7], [-0.09, 0.17, 23.99], [-1.47, 4.63, 23.23], [-0.08, 4.63, 21.48], [-1.49, 0.13, 20.68], [-0.1, 4.63, 31.44], [-1.5, 3.14, 30.76], [-0.09, 3.14, 29.03], [-1.5, 1.65, 28.2], [-0.09, 4.63, 26.53], [-1.5, 3.14, 25.7], [-0.09, 3.13, 24.0], [-1.47, 1.66, 23.13], [-0.09, 1.67, 21.38], [-1.53, 3.21, 20.6], [-2.9, 1.65, 31.44], [-4.3, 0.16, 30.76], [-2.9, 0.17, 29.03], [-4.31, 4.63, 28.2], [-2.9, 1.65, 26.53], [-4.3, 0.17, 25.7], [-2.89, 0.18, 24.04], [-4.31, 4.63, 23.35], [-2.91, 4.63, 21.66], [-4.3, 0.13, 21.01], [-2.9, 4.63, 31.44], [-4.3, 3.14, 30.76], [-2.9, 3.14, 29.03], [-4.31, 1.65, 28.2], [-2.9, 4.63, 26.53], [-4.3, 3.14, 25.7], [-2.89, 3.13, 24.05], [-4.3, 1.65, 23.24], [-2.9, 1.64, 21.5], [-4.3, 3.13, 21.1]], "relaxed_positions_A": [[-2.11, 1.37, 7.39], [-4.22, 1.12, 6.96], [-4.21, 0.1, 8.71], [-2.12, 2.93, 8.55], [-2.11, 4.39, 9.99], [-2.11, 1.42, 10.03], [-4.21, 1.4, 10.21], [-4.22, 4.31, 9.86], [-4.2, 3.01, 11.56], [-2.11, 5.91, 11.54], [-2.1, 1.49, 13.04], [-2.1, 4.46, 13.04], [-4.21, 4.46, 13.04], [-4.21, 1.49, 13.04], [-4.2, 0.01, 14.5], [-2.1, 2.97, 14.49], [-2.09, 4.42, 16.03], [-2.1, 1.47, 16.03], [-4.21, 1.43, 15.99], [-4.21, 4.42, 15.89], [-4.21, 3.06, 17.39], [-2.2, 0.02, 17.39], [-2.01, 4.79, 19.07], [-4.21, 4.35, 18.73], [-6.32, 1.37, 7.39], [-0.01, 1.12, 6.96], [-0.0, 0.1, 8.71], [-6.32, 2.93, 8.55], [-6.32, 4.39, 9.99], [-6.32, 1.42, 10.03], [-0.0, 1.4, 10.21], [-0.01, 4.31, 9.86], [-8.41, 3.01, 11.56], [-6.32, 5.91, 11.54], [-6.31, 1.49, 13.04], [-6.31, 4.46, 13.04], [0.0, 4.46, 13.04], [0.0, 1.49, 13.04], [-0.0, 0.01, 14.53], [-6.31, 2.97, 14.49], [-6.33, 4.42, 16.03], [-6.32, 1.47, 16.02], [-0.0, 1.43, 16.11], [-0.0, 4.4, 15.96], [-8.41, 3.07, 17.54], [-6.22, 0.02, 17.39], [-6.46, 4.81, 19.07], [-0.02, 4.74, 18.64], [-5.65, 1.63, 31.4], [-7.05, 0.14, 30.72], [-5.65, 0.15, 28.99], [-7.06, 4.61, 28.16], [-5.65, 1.64, 26.49], [-7.05, 0.15, 25.66], [-5.66, 0.16, 24.0], [-7.07, 4.61, 23.18], [-5.63, 4.6, 21.61], [-7.06, 0.13, 20.66], [-5.65, 4.61, 31.4], [-7.05, 3.12, 30.72], [-5.65, 3.12, 28.99], [-7.06, 1.64, 28.16], [-5.65, 4.61, 26.49], [-7.05, 3.12, 25.66], [-5.66, 3.11, 24.0], [-7.06, 1.64, 23.11], [-5.64, 1.62, 21.47], [-7.04, 3.18, 20.58], [-0.04, 1.63, 31.4], [-1.44, 0.14, 30.72], [-0.04, 0.15, 28.99], [-1.44, 4.61, 28.16], [-0.04, 1.64, 26.49], [-1.44, 0.15, 25.66], [-0.04, 0.16, 23.96], [-1.43, 4.61, 23.18], [-0.04, 4.62, 21.47], [-1.44, 0.13, 20.65], [-0.04, 4.61, 31.4], [-1.44, 3.12, 30.72], [-0.04, 3.12, 28.99], [-1.44, 1.64, 28.16], [-0.04, 4.61, 26.49], [-1.44, 3.12, 25.66], [-0.04, 3.11, 23.96], [-1.43, 1.64, 23.11], [-0.04, 1.67, 21.37], [-1.45, 3.18, 20.59], [-2.84, 1.63, 31.4], [-4.25, 0.14, 30.72], [-2.84, 0.15, 28.99], [-4.25, 4.61, 28.16], [-2.84, 1.64, 26.49], [-4.25, 0.15, 25.66], [-2.83, 0.16, 24.0], [-4.25, 4.62, 23.29], [-2.85, 4.6, 21.61], [-4.25, 0.12, 21.01], [-2.84, 4.61, 31.4], [-4.25, 3.12, 30.72], [-2.84, 3.12, 28.99], [-4.25, 1.64, 28.16], [-2.84, 4.61, 26.49], [-4.25, 3.12, 25.66], [-2.83, 3.11, 24.0], [-4.25, 1.63, 23.19], [-2.85, 1.62, 21.46], [-4.25, 3.11, 21.12]], "largest_force_eV_per_A": 0.069}, "run_times": ["structure search with the learned potential PET-MAD and D3 (108 atoms): 147 s on 16 vCPUs (AMD EPYC).", "r²SCAN+rVV10 relaxation of a slab in our DFT code, 3 runs (48 to 108 atoms): 50 to 366 s each on 16 vCPUs (AMD EPYC, Intel Xeon).", "r²SCAN+rVV10 single point of a slab in our DFT code, 3 runs (48 to 108 atoms): 34 to 168 s each on 16 vCPUs (AMD EPYC, Intel Xeon)."]}